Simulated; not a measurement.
{"formula": "BeP2O6", "space_group": "C222_1", "property": "band gap under pressure", "method": {"name": "r²SCAN, from cells of slightly less and more volume with the shape and atoms relaxed, at 0 K", "program": "dft", "known_error": "In our tests of r²SCAN on nine mostly stiff crystals without moments, the gap's dE/d ln V was on average 1.0 eV from the measured one and its dE/dP 7 meV per GPa, though a soft crystal's error per GPa can be many times that."}, "notes": ["The remaining notes are on the crystal's structure and ground state.", "A real form can lie above another if it is made at high pressure or temperature. DFT can also misrank two forms, as r²SCAN puts rutile above anatase, and hcp Co above bcc.", "The gap in r²SCAN is typically 20 to 30% too narrow, by our tests."], "caution": "Some of these results are doubtful; see the notes after them.", "structure": {"cell": {"a": 10.16, "b": 9.907, "c": 9.063}, "sites": [["Be", "8c", 0.0948, 0.2391, 0.0432], ["P", "4a", 0.9123, 0, 0], ["P", "4b", 0, 0.4446, 0.25], ["P", "8c", 0.2332, 0.3778, 0.7899], ["O", "8c", 0.015, 0.1295, 0.5085], ["O", "8c", 0.0242, 0.3713, 0.1098], ["O", "8c", 0.1173, 0.4559, 0.7112], ["O", "8c", 0.1834, 0.2829, 0.9034], ["O", "8c", 0.1867, 0.0002, 0.3632], ["O", "8c", 0.1856, 0.1795, 0.1706]], "relaxed_in": "r²SCAN", "starting_structure": "a measured one from the Crystallography Open Database"}, "values": {"gap_slope_with_pressure_meV_per_GPa": null, "gap_slope_with_log_volume_eV": null, "least_direct_gap_slope_with_log_volume_eV": -3.93, "hydrostatic_bulk_modulus_GPa": 72.1}, "ground_state": {"method": "r²SCAN", "program": "dft", "energy_above_hull_meV_per_atom": 11, "band_gap_eV": 6.72, "magnetic_order": "none"}, "notes_on_the_results": {"notes": ["With 2% less and more volume (steps of 0.02 in ln V), and the shape and atoms relaxed, the pressure changes by +1.39 and −1.49 GPa, which is a bulk modulus of 72.1 GPa. Each 1% of volume changes a by −0.02%, b by 0.44% and c by 0.58%.", "The r²SCAN gap changes by +26 meV when squeezed and by −40 meV when stretched. Those make no single slope. The squeezed side alone gives a dE/d ln V of −1.28 eV and the stretched side −1.99, and neither counts as a result.", "The least direct gap changes by +76 meV when squeezed and by −81 meV when stretched, so its dE/d ln V is −3.93 eV and its dE/dP is 54.5 meV per GPa.", "Its elastic constants didn't settle whether the structure is mechanically stable, and these results are for it with its symmetry kept.", "The remaining notes are on the crystal's structure and ground state.", "The crystal lies 11 meV per atom above another structure of this formula, a measured one (COD 1007017) in space group P2_1/c."]}, "run_times": {"this_property": ["r²SCAN relaxation in a fixed cell, 8 runs (36 atoms, 96 k-points): from 38 s (5 steps) to 98 s (6 steps) on 16 vCPUs (Intel Xeon), summing to 8.8 min.", "r²SCAN single point with band energies, 3 runs (36 atoms, 32 k-points): from 18 s to 35 s (both of those: bands at 24 k-points) on 16 vCPUs (Intel Xeon), summing to 73 s.", "Together these used 2.7 vCPU-hours."]}}